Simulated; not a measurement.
{"formula": "UAu2", "space_group": "P6/mmm", "property": "relaxed structure and formation energy", "method": {"name": "r²SCAN", "program": "dft", "known_error": "On compounds of Pa to Cm in our tests, with or without rVV10, it missed over 50 measured formation enthalpies by 0.07 to 0.08 eV per atom and 147 volumes by 2.2% on average. Its competing phases and elements may have used any of our builds. Put on one zero, their energies agreed within 0.13 meV per atom in nine of ten, but about one magnetic run in fifty ended in another state."}, "notes": ["The values with spin–orbit coupling rest on a further run, with no atom moved and the spins started along c. All the others leave it out. With Pa to Cm we haven't tested the coupling's effect on the formation energy against measurement, and it can differ much between functionals and between programs.", "The hull is built from a list of measured and predicted phases of these elements, in the same method. Most of those were relaxed by a learned potential and then loosely by DFT, which in a few left the potential's cell as it was.", "In our tests the cohesive energies of 22 transition metals missed by 0.4 eV per atom on average, and a compound carries its elements' errors in proportion.", "In our tests the cohesive energies of Th to Cm missed by up to 1 eV per atom.", "The states at the Fermi level are averaged over about 0.1 eV.", "The formation energy is relative to α-U and fcc Au.", "Our list of phases has no other structure of this formula, so none was compared.", "A partly filled 5f shell has several states in r²SCAN, and a calculation can end in one that is up to 0.1 eV per atom above the lowest, with another gap and another ranking of the magnetic orders. In our tests, r²SCAN's volumes for metals with moments on uranium ran from 4% too small to 7% too large.", "The moments on uranium are the spins alone, without the orbital moment, which opposes the spin and is usually as large or larger. The real moments on uranium, and their order, may be quite different, and in many such metals they vanish.", "Uranium has no stable isotope, so this crystal is radioactive.", "DFT can miss strong correlation in the 5f bands of uranium, so the real states at the Fermi level may be quite different.", "r²SCAN can give a metal moments that are too large, or that the real one lacks, and can choose the wrong order."], "caution": "Some of these results are doubtful; see the notes after them.", "values": {"formation_energy_eV_per_atom": -0.483, "energy_above_hull_meV_per_atom": 0, "cohesive_energy_eV_per_atom": 4.59, "band_gap_eV": 0.0, "states_at_fermi_level_per_eV_per_atom": 0.39, "unenhanced_sommerfeld_coefficient_mJ_per_K2_per_mol_of_atoms": 0.91, "density_g_per_cm3": 16.73, "volume_Å3_per_atom": 20.91, "magnetic_order": "antiferromagnetic", "kind_of_order_is_decided_in_this_method": true, "net_moment_μB_per_formula_unit": 0.0, "formation_energy_with_spin_orbit_eV_per_atom": -0.509, "band_gap_with_spin_orbit_eV": 0.0, "states_at_fermi_level_with_spin_orbit_per_eV_per_atom": 0.45, "dimensions_of_bonding": 3, "is_polar": false, "nearest_neighbours_Å": {"Au–Au": 2.77, "U–U": 3.15}, "neighbours": {"U": "2 U at 3.15 Å and 12 Au at 3.19 Å", "Au": "5 Au (3 at 2.77 and 2 at 3.15 Å) and 6 U at 3.19 Å"}, "lowest_mixture_of_other_formulas": [{"formula": "UAu3", "space_group": "P6_3/mmc", "share_of_atoms": 0.533, "formation_energy_eV_per_atom": -0.394, "structure_is_by_analogy": true}, {"formula": "U3Au4", "space_group": "R-3", "share_of_atoms": 0.467, "formation_energy_eV_per_atom": -0.361, "structure_is_by_analogy": true}], "energy_above_that_mixture_meV_per_atom": -104}, "measured": ["Measured at an unlisted temperature, in space group P-3m1: a = 4.756 Å and c = 3.109 Å (Dommann and Hulliger, Journal of the Less Common Metals, 1988; COD 1510474). The relaxed volume is 3.0% larger. The relaxed crystal is more symmetric than the measured one: its cell's shape differs by strains of up to 0.4%, and its atoms are displaced by up to 0.15 Å.", "Measured: volume 20.31 Å³/atom (diffraction)."], "structure": {"cell": {"a": 4.795, "c": 3.152}, "sites": [["U", "1a", 0, 0, 0], ["Au", "2d", "1/3", "2/3", 0.5]], "relaxed_in": "r²SCAN", "before_relaxation": {"source": "a measured one from the Crystallography Open Database", "space_group": "P-3m1", "cell": {"a": 4.756, "c": 3.109}, "sites": [["U", "1a", 0, 0, 0], ["Au", "2d", "1/3", "2/3", 0.45]]}}, "notes_on_the_results": {"notes": ["DFT reaches this structure both by itself and after a learned potential has taken the relaxation's first steps. No distortion of lower symmetry was looked for, except any that an order of spins or orbitals brings, so the crystal may be unstable against one.", "The crystal's relaxation began in space group P-3m1 with 3 atoms in the primitive cell, and ended within 0.03 Å of the higher symmetry of space group P6/mmm.", "The relaxed crystal is itself among the listed phases, one from the Materials Project, and the Materials Project or the COD lists a sample in its space group.", "In its magnetic order, a distortion strains the crystal by up to 0.3%, which is averaged out in the structure that is given."]}, "run_times": {"relaxation_and_ground_state": ["r²SCAN single point, 2 runs (3 atoms, 180 k-points, spin-polarised): 10 to 16 s each on 4 vCPUs (AMD EPYC).", "r²SCAN relaxation, 3 runs (3 atoms, spin-polarised): from 35 s (243 k-points, 5 steps) to 3.2 min (768 k-points, 12 steps) on 4 vCPUs (AMD EPYC), summing to 4.6 min.", "r²SCAN relaxation, 4 runs (spin-polarised): from 52 s (3 atoms, 4,116 k-points, 4 steps) to 4.2 min (6 atoms, 320 k-points, 13 steps) on 16 vCPUs (AMD EPYC), summing to 9.6 min.", "r²SCAN single point, 7 runs (light settings): from 8 s (3 atoms, 768 k-points) to 32 s (12 atoms, 192 k-points, spin-polarised) on 4 vCPUs (AMD EPYC), summing to 2.2 min.", "r²SCAN single point (12 atoms, 192 k-points, spin-polarised, light settings): 20 s on 16 vCPUs (AMD EPYC).", "r²SCAN single point with band energies (6 atoms, 640 k-points, bands at 310 k-points, spin-polarised): 16 s on 16 vCPUs (AMD EPYC).", "r²SCAN single point with density of states (6 atoms, 162 k-points, 1,296-point k-mesh for the density of states, spin-polarised): 11 s on 16 vCPUs (AMD EPYC).", "r²SCAN+SOC single point with density of states (6 atoms, 162 k-points, 1,296-point k-mesh for the density of states): 22 s on 16 vCPUs (AMD EPYC).", "Together these used 3.4 vCPU-hours."]}}